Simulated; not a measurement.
{"formula": "Cs2SiO2(OH)2", "space_group": "P-1", "property": "Bader charges", "method": {"name": "r²SCAN, with Bader's analysis of the density", "program": "our DFT code", "known_error": "In our tests on over 100 crystals, our DFT code's and VASP's mean charges of an element differed by 0.01 e in the median, and by about 0.3 e at most, in perchlorates, where our DFT code's match a calculation with all the electrons."}, "notes": ["Sites are numbered by element in the order of the structure's list, and are given only where an element's atoms differ by 0.05 e or more.", "A Bader charge is not an oxidation state: in a salt it's usually smaller, and in an alloy it also counts how the atoms share the space.", "Our own script averages the atoms' charges, and gives any maximum of the density on a bond between two like atoms of a non-metal or metalloid to those atoms.", "The remaining notes are on the crystal's structure and ground state.", "The gap in r²SCAN is typically 20 to 30% too narrow, by our tests."], "structure": {"cell": {"a": 6.323, "b": 6.294, "c": 8.463, "alpha": 75.02, "beta": 70.38, "gamma": 80.32}, "sites": [["Cs", "2i", 0.173, 0.1957, 0.3177], ["Cs", "2i", 0.2178, 0.7738, 0.0388], ["H", "2i", 0.2362, 0.4787, 0.526], ["H", "2i", 0.3879, 0.7174, 0.5722], ["Si", "2i", 0.3805, 0.3845, 0.7334], ["O", "2i", 0.1954, 0.3636, 0.6337], ["O", "2i", 0.288, 0.288, 0.9348], ["O", "2i", 0.3694, 0.7083, 0.367], ["O", "2i", 0.3748, 0.6644, 0.6957]], "relaxed_in": "r²SCAN", "starting_structure": "a calculated one from the Materials Project"}, "values": {"mean_charges_e": {"Cs": 0.88, "H": 0.61, "Si": 3.28, "O": -1.56}, "charges_of_unlike_sites_e": {"O1": -1.5, "O2": -1.64, "O3": -1.61, "O4": -1.5}, "mean_basin_volumes_Å3": {"Cs": 35.0, "H": 1.8, "Si": 3.0, "O": 18.5}}, "ground_state": {"method": "r²SCAN", "program": "our DFT code", "energy_above_hull_meV_per_atom": 47, "magnetic_order": "none"}, "run_times": {"this_property": ["Our DFT code, r²SCAN single point with Bader charges (18 atoms, 144 k-points): 8 s on 16 vCPUs (AMD EPYC)."]}}